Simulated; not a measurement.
{"material": "amorphous Nb₀.₈Ti₀.₂O₁.₄₆N₀.₆₃ on 4H-SiC", "family": "amorphous insulators on GaN and silicon carbide", "design": {"channel": "4H-SiC", "host": "Nb", "guest": "Ti", "share": 0.2, "nitrogen": 0.3}, "what": "one cell of amorphous Nb₀.₈Ti₀.₂O₁.₄₆N₀.₆₃", "formula": "Nb28Ti7N22O51", "method": "Quenched from the melt with the learned potential PET-MAD, which also gave the vibrations, and relaxed with its cell in r²SCAN (our DFT code). The gap with vibrations is from one snapshot, so its difference from the gap at rest is noisy. A gap is at Γ. It passes over one filled level for every 20 anions, and up to as many empty ones that are spread over fewer than ten atoms. The optical permittivity is from r²SCAN in VASP.", "check_against_measurements": {"summary": "Barriers for holes were compared with 18 photoemission values from three groups, mostly of simple oxides on GaN. A change of insulator within one group's values was 0.63 eV off, against 1.03 eV for predicting no change, but among the metal oxides alone it was hardly better than predicting no change. Barriers for electrons failed the same check (1.6 eV off, no better than no change), and oxynitrides, the interface's own dipole and the other properties are unchecked.", "properties": {"barrier for holes": {"bar": "missed, with an error in a change of 0.63 eV, where 0.5 was allowed and predicting no change gives 1.03", "least_change_taken_as_resolved": "0.65 eV"}}, "failed": {"barrier for electrons": "an error in a change of 1.63 eV, against a bar of 0.50 and 1.60 for predicting no change"}}, "known_limit": "Against 12 measured cases on GaN and SiC, ten of this method's conduction edges were within about 0.8 eV, as often high as low. MgO's was about 3 eV too low, and that of an oxide of Al and Ti 1.5 eV too high. So a change in the barrier for electrons between insulators was no better than predicting none.", "caveats": ["By our own rule, a cell is partly crystallised if its cations' strongest Bragg peak is over half a perfect crystal's. Glassy ones have 0.15 to 0.4 of it, and some lie between.", "The hybrid's gaps of these glasses can miss those of real films by about 2 eV either way. Silica's is 9.9 eV against a measured 8.9 (Afanas'ev and Stesmans, 2000), and MgO's barriers on GaN are 2.3 eV for holes and 0.1 for electrons, against a measured 1.2 and 2.8 (Supardan and colleagues, 2019)."], "quench_ps": 14.1, "partly_crystallised": false, "gap_ev": {"r2scan": 2.406, "hse06": 3.194, "dielectric_dependent_pbe0": 3.374, "dielectric_dependent_pbe0_with_vibrations": 3.239}, "cations": {"Nb": {"anions_around": 5.679, "median_bond_angstrom": 1.989}, "Ti": {"anions_around": 5.143, "median_bond_angstrom": 1.926}}, "largest_force_left_ev_angstrom": 0.041, "structure_from_learned_potential": {"lattice_angstrom": [[11.703, 0.0, 0.0], [0.0, 11.703, 0.0], [0.0, 0.0, 11.703]], "sites_fractional": [["O", 0.8064, 0.1783, 0.8825], ["Nb", 0.3772, 0.0709, 0.1652], ["N", 0.4448, 0.9257, 0.2248], ["O", 0.2687, 0.0675, 0.8729], ["Nb", 0.5253, 0.5316, 0.3354], ["Nb", 0.471, 0.5671, 0.6168], ["N", 0.1778, 0.2849, 0.7119], ["O", 0.8108, 0.1803, 0.1897], ["Nb", 0.2385, 0.8084, 0.6249], ["O", 0.619, 0.8615, 0.6706], ["O", 0.4295, 0.4907, 0.4561], ["O", 0.5418, 0.3824, 0.9174], ["Nb", 0.0736, 0.807, 0.8157], ["O", 0.457, 0.6586, 0.2718], ["O", 0.6831, 0.5403, 0.3848], ["O", 0.3127, 0.1179, 0.6521], ["Nb", 0.7517, 0.8217, 0.7707], ["Nb", 0.3683, 0.3096, 0.3783], ["N", 0.2818, 0.8121, 0.8209], ["N", 0.8918, 0.5886, 0.483], ["O", 0.1181, 0.9138, 0.9486], ["O", 0.2309, 0.0464, 0.1053], ["O", 0.1524, 0.2478, 0.9852], ["O", 0.7182, 0.7451, 0.9051], ["N", 0.1548, 0.7643, 0.4888], ["Nb", 0.2829, 0.8922, 0.9504], ["Ti", 0.6725, 0.1167, 0.7861], ["O", 0.7406, 0.981, 0.8069], ["N", 0.771, 0.8003, 0.4434], ["O", 0.049, 0.6844, 0.937], ["N", 0.6526, 0.3229, 0.1034], ["O", 0.329, 0.6537, 0.6268], ["O", 0.5631, 0.6657, 0.531], ["Nb", 0.6338, 0.2624, 0.5653], ["Ti", 0.5148, 0.9647, 0.6281], ["Ti", 0.124, 0.0976, 0.9727], ["O", 0.0719, 0.1484, 0.5731], ["N", 0.4761, 0.254, 0.4926], ["O", 0.3074, 0.7788, 0.0704], ["N", 0.0102, 0.4215, 0.8723], ["Ti", 0.1658, 0.3445, 0.8597], ["O", 0.9346, 0.0033, 0.3098], ["Nb", 0.7358, 0.6664, 0.5102], ["O", 0.6522, 0.1088, 0.6269], ["O", 0.5077, 0.2783, 0.7034], ["N", 0.2238, 0.5049, 0.8516], ["O", 0.7633, 0.6921, 0.6667], ["N", 0.3729, 0.1653, 0.3079], ["Nb", 0.0896, 0.4088, 0.2683], ["Nb", 0.3835, 0.4674, 0.871], ["O", 0.6003, 0.1682, 0.9265], ["O", 0.9702, 0.772, 0.3184], ["Nb", 0.0649, 0.3182, 0.5828], ["Nb", 0.9546, 0.1257, 0.2074], ["N", 0.1227, 0.694, 0.7123], ["O", 0.3812, 0.8853, 0.6098], ["Nb", 0.8571, 0.4403, 0.4187], ["Ti", 0.2065, 0.5558, 0.6924], ["O", 0.9416, 0.322, 0.6791], ["Nb", 0.4309, 0.1164, 0.9094], ["N", 0.5045, 0.5567, 0.7814], ["O", 0.51, 0.049, 0.7738], ["Nb", 0.3505, 0.2757, 0.6442], ["Ti", 0.4249, 0.7788, 0.1692], ["O", 0.9925, 0.0747, 0.0654], ["N", 0.764, 0.4671, 0.8384], ["N", 0.4123, 0.215, 0.0598], ["Nb", 0.0065, 0.5403, 0.9836], ["Nb", 0.8617, 0.3399, 0.8348], ["O", 0.7122, 0.0253, 0.059], ["O", 0.3419, 0.3075, 0.8476], ["Nb", 0.6189, 0.946, 0.1654], ["O", 0.9149, 0.8318, 0.7807], ["O", 0.7701, 0.3519, 0.5136], ["O", 0.665, 0.1917, 0.4193], ["Nb", 0.7017, 0.7073, 0.067], ["Nb", 0.1521, 0.09, 0.7012], ["O", 0.8617, 0.4319, 0.2503], ["Nb", 0.0378, 0.6762, 0.4253], ["Nb", 0.4867, 0.353, 0.0892], ["Nb", 0.8327, 0.8693, 0.3095], ["N", 0.4793, 0.3963, 0.2556], ["N", 0.4361, 0.9915, 0.0014], ["N", 0.0054, 0.3697, 0.424], ["O", 0.0736, 0.4775, 0.1168], ["Nb", 0.7784, 0.4346, 0.1111], ["O", 0.5601, 0.1047, 0.2049], ["N", 0.1344, 0.9265, 0.6915], ["Nb", 0.6199, 0.4227, 0.7806], ["N", 0.8552, 0.3321, 0.0156], ["N", 0.5658, 0.7908, 0.0892], ["O", 0.0541, 0.1124, 0.8293], ["O", 0.6551, 0.5612, 0.1256], ["Nb", 0.7343, 0.1903, 0.034], ["O", 0.3912, 0.4799, 0.0319], ["O", 0.7168, 0.2821, 0.7288], ["O", 0.3471, 0.4464, 0.6658], ["O", 0.599, 0.4461, 0.6112], ["O", 0.0516, 0.2472, 0.2379], ["O", 0.2386, 0.3839, 0.283], ["O", 0.0995, 0.5648, 0.3328], ["Ti", 0.5378, 0.1164, 0.3727], ["O", 0.2551, 0.3048, 0.502], ["O", 0.6918, 0.9667, 0.3075], ["O", 0.5184, 0.0063, 0.475], ["O", 0.1136, 0.4816, 0.5971], ["O", 0.8574, 0.577, 0.0408], ["N", 0.774, 0.811, 0.1679]]}, "structure_after_r2scan": {"lattice_angstrom": [[11.619, -0.261, -0.071], [-0.261, 11.589, -0.067], [-0.071, -0.067, 11.798]], "sites_fractional": [["O", 0.813, 0.1861, 0.8848], ["Nb", 0.3729, 0.0718, 0.166], ["N", 0.4328, 0.9233, 0.2248], ["O", 0.2679, 0.0642, 0.8733], ["Nb", 0.5286, 0.5392, 0.3452], ["Nb", 0.4711, 0.5696, 0.6117], ["N", 0.1824, 0.2748, 0.7153], ["O", 0.8253, 0.1975, 0.1816], ["Nb", 0.2275, 0.8068, 0.6341], ["O", 0.6069, 0.8586, 0.6704], ["O", 0.4237, 0.4869, 0.4572], ["O", 0.5661, 0.3967, 0.9113], ["Nb", 0.062, 0.7944, 0.8227], ["O", 0.4556, 0.6575, 0.2775], ["O", 0.6946, 0.5357, 0.3804], ["O", 0.3131, 0.1112, 0.6522], ["Nb", 0.7406, 0.8228, 0.7704], ["Nb", 0.356, 0.3139, 0.3807], ["N", 0.2867, 0.8111, 0.8214], ["N", 0.8931, 0.5755, 0.5], ["O", 0.1147, 0.9043, 0.9453], ["O", 0.2279, 0.0404, 0.1012], ["O", 0.1617, 0.2439, 0.9835], ["O", 0.7002, 0.7501, 0.9037], ["N", 0.13, 0.7658, 0.4983], ["Nb", 0.2835, 0.8857, 0.9529], ["Ti", 0.6699, 0.1195, 0.7848], ["O", 0.7422, 0.9843, 0.8017], ["N", 0.8312, 0.7836, 0.4358], ["O", 0.0351, 0.6678, 0.9339], ["N", 0.6531, 0.3218, 0.1093], ["O", 0.3299, 0.6535, 0.6202], ["O", 0.569, 0.6537, 0.5058], ["Nb", 0.6263, 0.2626, 0.5661], ["Ti", 0.5085, 0.9666, 0.6302], ["Ti", 0.1248, 0.0926, 0.9682], ["O", 0.0712, 0.1357, 0.5733], ["N", 0.4657, 0.2576, 0.4946], ["O", 0.3053, 0.7678, 0.0661], ["N", 0.0235, 0.4131, 0.8707], ["Ti", 0.1772, 0.3414, 0.8601], ["O", 0.9361, 0.0176, 0.3079], ["Nb", 0.7501, 0.6596, 0.505], ["O", 0.6415, 0.1065, 0.6269], ["O", 0.5082, 0.2755, 0.7044], ["N", 0.2421, 0.5037, 0.8498], ["O", 0.7504, 0.6959, 0.6598], ["N", 0.356, 0.1685, 0.3058], ["Nb", 0.0863, 0.4243, 0.2721], ["Nb", 0.3997, 0.4695, 0.8673], ["O", 0.6033, 0.1736, 0.9245], ["O", 0.9933, 0.7906, 0.2849], ["Nb", 0.07, 0.3094, 0.5754], ["Nb", 0.9642, 0.1358, 0.2011], ["N", 0.1224, 0.6844, 0.72], ["O", 0.3706, 0.8871, 0.6125], ["Nb", 0.86, 0.431, 0.4217], ["Ti", 0.2123, 0.5549, 0.6953], ["O", 0.9463, 0.31, 0.6737], ["Nb", 0.431, 0.1183, 0.9138], ["N", 0.5157, 0.5637, 0.7718], ["O", 0.5094, 0.0466, 0.7784], ["Nb", 0.3509, 0.271, 0.6457], ["Ti", 0.4189, 0.773, 0.1712], ["O", 0.9919, 0.075, 0.0622], ["N", 0.7898, 0.4782, 0.8148], ["N", 0.4183, 0.216, 0.0635], ["Nb", 0.9861, 0.5232, 0.9864], ["Nb", 0.8717, 0.342, 0.8223], ["O", 0.7045, 0.0395, 0.0692], ["O", 0.352, 0.3064, 0.8509], ["Nb", 0.6147, 0.9481, 0.1743], ["O", 0.9065, 0.8217, 0.784], ["O", 0.7695, 0.3449, 0.5156], ["O", 0.6515, 0.1891, 0.4225], ["Nb", 0.7018, 0.7102, 0.0662], ["Nb", 0.1489, 0.0853, 0.7019], ["O", 0.8709, 0.4375, 0.2549], ["Nb", 0.0084, 0.7, 0.4196], ["Nb", 0.4905, 0.3603, 0.1016], ["Nb", 0.8539, 0.871, 0.2956], ["N", 0.4766, 0.3981, 0.2631], ["N", 0.4357, 0.9919, 0.0023], ["N", 0.0055, 0.3573, 0.4238], ["O", 0.0687, 0.4841, 0.1166], ["Nb", 0.7732, 0.4467, 0.123], ["O", 0.5542, 0.1002, 0.223], ["N", 0.1267, 0.9183, 0.6985], ["Nb", 0.636, 0.4337, 0.7738], ["N", 0.8511, 0.3648, 0.0097], ["N", 0.5641, 0.7913, 0.102], ["O", 0.0512, 0.1048, 0.8288], ["O", 0.6487, 0.5648, 0.1404], ["Nb", 0.738, 0.1996, 0.0313], ["O", 0.4069, 0.4814, 0.0287], ["O", 0.7162, 0.2826, 0.7288], ["O", 0.3552, 0.4442, 0.666], ["O", 0.6024, 0.4465, 0.606], ["O", 0.0674, 0.2576, 0.2295], ["O", 0.2375, 0.4119, 0.2995], ["O", 0.0683, 0.5709, 0.3406], ["Ti", 0.5148, 0.1193, 0.3809], ["O", 0.2446, 0.2976, 0.5037], ["O", 0.6936, 0.9359, 0.3098], ["O", 0.5037, 0.003, 0.4756], ["O", 0.1191, 0.4689, 0.6048], ["O", 0.8389, 0.5876, 0.0428], ["N", 0.7916, 0.8169, 0.1491]]}, "run_times": ["r²SCAN and HSE06 on the channel's crystal in our DFT code (8 atoms): 8 s on 16 vCPUs (Intel Xeon).", "melt, quench and vibrations of the glass with PET-MAD, 6 runs (108 atoms): 1,776 to 2,561 s each on 4 vCPUs (AMD EPYC).", "r²SCAN relaxation of the glass in our DFT code, 6 runs (108 atoms): 323 to 828 s each on 16 vCPUs (AMD EPYC, Intel Xeon).", "levels of the glass in our DFT code, once with HSE06 and twice with dielectric-dependent PBE0, 6 runs (108 atoms): 429 to 941 s each on 16 vCPUs (AMD EPYC, Intel Xeon).", "melt and quench of the insulator on the channel with PET-MAD, 10 runs (271 atoms): 695 to 1,587 s each on 16 vCPUs (AMD EPYC, Intel Xeon).", "r²SCAN relaxation of the stack in our DFT code, 10 runs (367 atoms): 182 to 690 s each on 16 vCPUs (AMD EPYC, Intel Xeon)."]}